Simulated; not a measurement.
{"formula": "C14H2F10N2", "space_group": "P2_1/c", "property": "electric field gradients and quadrupole couplings", "method": {"name": "r²SCAN+rVV10", "program": "dft", "known_error": "In our tests on 74 crystals, 83 quadrupole couplings of various elements lay typically 10% from the measured ones, and within 25% four times in five, though small ones can be far off."}, "notes": ["The gradients are for atoms at rest. Vzz is the tensor's principal value of largest size. A coupling is the size of eQVzz/h, for the isotope's tabulated quadrupole moment Q (Stone, IAEA, INDC(NDS)-0833, 2021). A site's number counts its element's sites in the structure's order.", "Our tests had no ²H, and no ¹⁴N in a molecule. Where water or a CH₃, NH₃ or NH₄ group turns, a measured coupling is an average, and can be far smaller.", "The remaining notes are on the crystal's structure and ground state.", "In a crystal of molecules, the gap in r²SCAN+rVV10 was typically 35 to 45% narrower than by G₀W₀ in our tests."], "structure": {"cell": {"a": 6.651, "b": 7.638, "c": 12.877, "beta": 104.46}, "sites": [["C", "4e", 0.0072, 0.085, 0.1765], ["C", "4e", 0.0483, 0.2326, 0.5336], ["C", "4e", 0.0812, 0.6586, 0.4243], ["C", "4e", 0.2112, 0.1163, 0.2306], ["C", "4e", 0.2524, 0.1988, 0.5866], ["C", "4e", 0.2905, 0.6265, 0.4871], ["C", "4e", 0.335, 0.2237, 0.1854], ["H", "4e", 0.3485, 0.7069, 0.5583], ["N", "4e", 0.4047, 0.5042, 0.4629], ["F", "4e", 0.0239, 0.661, 0.0633], ["F", "4e", 0.1041, 0.0152, 0.7745], ["F", "4e", 0.2878, 0.0484, 0.3271], ["F", "4e", 0.3688, 0.0953, 0.5429], ["F", "4e", 0.4696, 0.7467, 0.7619]], "relaxed_in": "r²SCAN+rVV10", "starting_structure": "a measured one from the Crystallography Open Database"}, "values": {"sites": {"C1": {"Vzz_1e21_V_per_m2": 3.83, "asymmetry": 0.71}, "C2": {"Vzz_1e21_V_per_m2": 4.05, "asymmetry": 0.69}, "C3": {"Vzz_1e21_V_per_m2": 0.99, "asymmetry": 0.26}, "C4": {"Vzz_1e21_V_per_m2": 4.01, "asymmetry": 0.47}, "C5": {"Vzz_1e21_V_per_m2": 4.05, "asymmetry": 0.42}, "C6": {"Vzz_1e21_V_per_m2": 3.17, "asymmetry": 0.25}, "C7": {"Vzz_1e21_V_per_m2": 3.97, "asymmetry": 0.64}, "H": {"Vzz_1e21_V_per_m2": 2.66, "asymmetry": 0.06, "isotope": "2H", "quadrupole_coupling_size_MHz": 0.184, "highest_NQR_line_MHz": 0.141}, "N": {"Vzz_1e21_V_per_m2": -10.3, "asymmetry": 0.08, "Vzz_axis": "at 41° to its shortest bond (to C)", "isotope": "14N", "quadrupole_coupling_size_MHz": 5.1, "highest_NQR_line_MHz": 3.92}, "F1": {"Vzz_1e21_V_per_m2": 28.4, "asymmetry": 0.17}, "F2": {"Vzz_1e21_V_per_m2": 28.7, "asymmetry": 0.21}, "F3": {"Vzz_1e21_V_per_m2": 29.2, "asymmetry": 0.12}, "F4": {"Vzz_1e21_V_per_m2": 29.2, "asymmetry": 0.15}, "F5": {"Vzz_1e21_V_per_m2": 28.9, "asymmetry": 0.17}}}, "ground_state": {"method": "r²SCAN+rVV10", "program": "dft", "energy_above_hull_meV_per_atom": 380, "magnetic_order": "none"}, "notes_on_the_results": {"notes": ["Among the atoms of N, Vzz lies along 2 different directions.", "By Löwdin's projections, N's p orbital along the axis of Vzz holds 1.56 electrons, and the two across it 1.08 each on average. These counts move charge from anions to cations, so they compare only between sites with like neighbours, and to about 0.03 electron. In our tests such counts followed large changes of a gradient, but not always those of about 10%.", "The remaining notes are on the crystal's structure and ground state.", "Its volume ends 6% smaller than in the measured structure from which it began. The calculation leaves out thermal and zero-point expansion."]}, "run_times": {"this_property": ["r²SCAN+rVV10 single point with electric field gradients (56 atoms, 75 k-points): 23 s on 16 vCPUs (Intel Xeon).", "r²SCAN+rVV10 single point (56 atoms, 75 k-points): 28 s on 16 vCPUs (Intel Xeon).", "Together these used 14 vCPU-minutes."]}}